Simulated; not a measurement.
{"formula": "ZnMn2SnO6", "space_group": "R3", "property": "lattice thermal conductivity", "of": {"temperature_K": 600}, "method": {"name": "the phonons' Boltzmann equation with three-phonon, four-phonon and isotope scattering but none by spins, and wave-like tunnelling between branches, on forces from r²SCAN+U", "program": "The DFT code, phono3py 4.13 and FourPhonon 1.3, with our own scripts for the force constants", "known_error": "In our test of r²SCAN near 300 K on 7 crystals with such strongly damped phonons, it was typically a factor of 1.4 from the measured value, and mostly too low. None of those was a metal or a magnet, or held hydrogen."}, "notes": ["The crystal is taken as perfectly ordered, and any mixing of its elements on one kind of site, as in a solid solution, would usually lower the conductivity, and greatly if their masses differ widely.", "The conductivity is a mean over directions, for the perfect lattice as it is at 0 K, whether or not that survives to this temperature.", "The force constants were fitted to the forces in 142 randomly displaced supercells, with Born charges found by perturbation theory with PBEsol+U, on the crystal as relaxed in that, with a U of 3.9 eV on Mn.", "The forces are those of the ferromagnetic state that was calculated, at 0 K. Heat that the spins carry is left out, and so is their scattering of phonons. That scattering would lower the lattice's part, above all where the spins are disordered. In our test at 300 K, MnF₂, MnO and MnTe, and NiO and Fe₂O₃ with a U, came out at 0.7 to 1.4 times their measured conductivities, but Cr₂O₃ at 3.4 times.", "The strongest bonds set the cubic forces' share, which says little of a loosely held atom.", "The carriers' medians are weighted by the heat that each mode carries, and that of the free path needn't be the product of the other two. These medians follow whichever modes still carry the heat, so more scattering can raise them.", "Branches are counted from the lowest at each wavevector.", "The phonons' mesh has 1,089 wavevectors, and a listed mode's share of the heat is that of all its equivalent wavevectors together. The modes nearest Γ also stand for the longer waves that the mesh misses, so their shares, and those of the lowest frequencies, depend on the mesh. The four-phonon rates are sampled at random, so the lifetime and share of a mode that is scattered mostly that way can be far off.", "Tunnelling between branches is in the conductivity, and is left out of the shares of the heat and of the medians.", "An element's sites are numbered in the order in which the structure lists them.", "The heat capacity and the diffusivity too are the vibrations' alone.", "Wavevectors q are in the reciprocal axes of the conventional cell.", "The values leave out spin–orbit coupling.", "The remaining notes are on the crystal's structure and ground state.", "In our tests on oxides, the gap in r²SCAN with a U missed measured ones by 0.5 eV on average, and was about as often too wide as too narrow.", "r²SCAN+U can choose the wrong magnetic order, or give one to a crystal that really has none."], "caution": "Some of these results are doubtful; see the notes after them.", "structure": {"cell": {"a": 5.172, "c": 14.081}, "sites": [["Zn", "3a", 0, 0, 0], ["Mn", "3a", 0, 0, 0.2112], ["Mn", "3a", 0, 0, 0.7251], ["Sn", "3a", 0, 0, 0.5186], ["O", "9b", 0.0356, 0.6971, 0.2818], ["O", "9b", 0.0405, 0.376, 0.7905]], "relaxed_in": "r²SCAN+U (U = 1.7 eV on Mn)", "starting_structure": "a calculated one from the Alexandria database"}, "values": {"conductivity_W_per_m_K": 2.8, "conductivity_by_axis_W_per_m_K": {"a": 3.1, "b": 3.1, "c": 2.3}, "isotopically_pure_conductivity_W_per_m_K": 2.8, "conductivity_in_100_nm_grains_W_per_m_K": 2.3, "conductivity_by_axis_within_one_100_nm_grain_W_per_m_K": {"a": 2.5, "b": 2.5, "c": 1.8}, "frequency_below_which_heat_is_carried_in_100_nm_grains_cm-1": {"50%": 72, "90%": 191}, "percent_of_heat_by_the_lowest_three_branches_in_100_nm_grains": 82, "lattice_thermal_diffusivity_mm2_per_s": 0.79, "isochoric_heat_capacity_MJ_per_m3_K": 3.56, "heat_carriers": {"median_free_path_nm": 19, "median_speed_km_per_s": 3.4, "median_lifetime_ps": 4.3, "percent_of_heat_capacity_that_carries_half_the_heat": 0.46}, "frequency_below_which_heat_is_carried_cm-1": {"50%": 64, "90%": 159}, "percent_of_heat_by_frequency_cm-1": {"0 to 50": 41, "50 to 75": 20, "75 to 100": 20, "100 to 125": 5, "125 to 150": 2, "150 to 175": 3, "175 to 200": 2, "200 to 225": 1, "225 to 250": 1, "over 250": 5}, "percent_of_heat_by_branch": {"1": 19, "2": 42, "3": 25, "4": 2, "5": 1, "6": 2, "7 to 30": 8}, "modes_that_carry_the_most_heat": [{"branch": 3, "at": "q = (1/11, 0, 0)", "equivalent_wavevectors": 6, "frequency_cm-1": 48, "speed_km_per_s": 7.0, "lifetime_ps": 13, "percent_of_heat": 9.5}, {"branch": 2, "at": "q = (1/11, 0, 0)", "equivalent_wavevectors": 6, "frequency_cm-1": 25, "speed_km_per_s": 3.7, "lifetime_ps": 35, "percent_of_heat": 6.8}, {"branch": 2, "at": "q = (1/11, 0, 1/3)", "equivalent_wavevectors": 6, "frequency_cm-1": 38, "speed_km_per_s": 3.6, "lifetime_ps": 21, "percent_of_heat": 4.0}, {"branch": 2, "at": "q = (0, 1/11, 1/3)", "equivalent_wavevectors": 6, "frequency_cm-1": 38, "speed_km_per_s": 3.6, "lifetime_ps": 20, "percent_of_heat": 3.9}, {"branch": 3, "at": "q = (0, 0, 1/3)", "equivalent_wavevectors": 2, "frequency_cm-1": 49, "speed_km_per_s": 6.0, "lifetime_ps": 14, "percent_of_heat": 3.4}, {"branch": 2, "at": "q = (1/11, 1/11, 0)", "equivalent_wavevectors": 6, "frequency_cm-1": 44, "speed_km_per_s": 3.6, "lifetime_ps": 14, "percent_of_heat": 2.2}, {"branch": 3, "at": "q = (1/11, 0, 1/3)", "equivalent_wavevectors": 6, "frequency_cm-1": 65, "speed_km_per_s": 6.0, "lifetime_ps": 3.8, "percent_of_heat": 2.0}, {"branch": 3, "at": "q = (1/11, 1/11, 0)", "equivalent_wavevectors": 6, "frequency_cm-1": 82, "speed_km_per_s": 6.4, "lifetime_ps": 3.8, "percent_of_heat": 1.9}], "heat_capacity_weighted_anharmonic_linewidth_percent_of_frequency": 4.6, "cubic_forces_at_classical_thermal_displacements_percent_of_harmonic": 22, "four_phonon_percent_of_heat_carrying_phonons_scattering": 17, "tunnelling_percent_of_conductivity": 17}, "ground_state": {"method": "r²SCAN+U", "program": "dft", "energy_above_hull_meV_per_atom": 88, "magnetic_order": "ferromagnetic"}, "notes_on_the_results": {"notes": ["The conductivity would be 19% higher without four-phonon scattering, and unchanged in the relaxation-time approximation.", "Our own correction for the longest sound waves, which phono3py's mesh samples poorly, gives 12% of the conductivity.", "The grains' walls are taken to scatter every phonon. The conductivity in grains includes 0.49 W/(m K) of tunnelling, which was calculated again with the walls' scattering added to the modes' widths. The values by axis within one grain include tunnelling.", "Tunnelling isn't calculated again for the mean values without four-phonon scattering and with one isotope of each element, but is held at 0.49 W/(m K).", "By the fitted force constants, the lowest optical mode at Γ is 127 cm⁻¹, moving the atoms mostly along c, with 70% of its kinetic energy on Zn, 15% on Mn (14% on Mn2) and 14% on Sn; and the lowest mode of the waves that double the cell, at q = (0, 0, 3/2), is 77 cm⁻¹, moving the atoms mostly perpendicular to c, with 44% of its kinetic energy on Sn, 24% on O (14% on O2 and 10% on O1) and 22% on Mn (16% on Mn1). A mode can be low because its atoms are heavy, so these shares needn't show which atom is held most loosely.", "At 600 K its phonons are strongly damped. Heat then also shifts their frequencies, which is left out, and can change the value by a third or more.", "A separate calculation of its harmonic spectrum, by frozen waves, found no imaginary mode at its own wavevectors."]}, "run_times": {"this_property": ["Drawing of randomly displaced supercells: 2 s on 4 vCPUs (AMD EPYC).", "r²SCAN+U single point, 146 runs (spin-polarised): from 10 s (30 atoms, 18 k-points) to 58 s (50 atoms, 40 k-points) on 16 vCPUs, summing to 44 min.", "PBEsol+U single point, 3 runs (10 atoms, spin-polarised): from 10 s (98 k-points) to 30 s (8×8×8 k-mesh) on 4 vCPUs (AMD EPYC), summing to 60 s.", "PBEsol+U relaxation (10 atoms, 196 k-points, spin-polarised, 6 steps): 12 s on 16 vCPUs (AMD EPYC).", "PBEsol+U single point with band energies (10 atoms, 7×7×7 k-mesh, bands at 249 k-points, spin-polarised): 21 s on 16 vCPUs (AMD EPYC).", "PBEsol+U single point with band energies, 2 runs (10 atoms, 7×7×7 k-mesh, spin-polarised): 22 s (bands at 15 k-points) and 25 s (bands at 38 k-points) on 4 vCPUs (AMD EPYC).", "PBEsol+U DFPT permittivity and Born charges with their ground state (10 atoms, 7×7×7 k-mesh, further k-points of its own for the field's response, spin-polarised): 52 s on 16 vCPUs (AMD EPYC).", "phono3py and FourPhonon, phonon Boltzmann transport with three-phonon scattering and randomly sampled four-phonon processes, after a fit of force constants to given forces (10 atoms, 1,089 three-phonon q-points): 5.0 min on 16 vCPUs (AMD EPYC).", "Together these used 14 vCPU-hours."]}}